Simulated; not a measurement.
{"title": "A matched pair for the selective deposition of Ru: Ru(acac)₃, with no inhibitor, on oxidised W and on Si₃N₄", "precursor": "Ru(acac)₃ [tris(acetylacetonato)ruthenium]", "co-reactant": "H₂ [hydrogen]", "series": ["Selective deposition: Ru(acac)₃ [tris(acetylacetonato)ruthenium], with no inhibitor, on two surfaces. The first is each member in turn, and the second is amorphous Si₃N₄ with 4.3 NH₂ and 4.3 NH per nm²"], "method": "Plane-wave PAW DFT, on periodic slabs. Learned potentials quenched any glass and proposed the poses and paths, and r²SCAN+rVV10 refined the lowest, so it gives the structures, bond lengths and charges. The other functionals' energies are single points on those structures, with hybrids only where the slab has a gap. A lower pose or path may exist, and only a few sorts of first reaction were searched.", "known_errors": "Such calculations failed our test of whether they predict a measured selectivity. A kinetic rule, which we fixed beforehand, turned their energies into a call of growth on one surface, on the other, or with no selectivity. It was right for 22 of 50 published cases (44%), where always saying “no selectivity” is right for 25. Of the 25 selective cases it got 6 and had 3 backwards, and it called 9 of the other 25 selective. Where all the functionals agreed it was right for 19 of 38. On 24 further cases it got 11, as does that same guess. This tests the slabs, the energies and that rule together, and says nothing of any one energy's accuracy. The simpler comparisons of rates that are given here weren't tested themselves, and neither they nor the methods' agreement should be read as a forecast of whether or where a film grows. Each surface is one small, ideal patch, which is taken to stay as it is. A rate is that of the most reactive site that was found, however scarce, so a face with few such sites can seem as reactive as one with many. Steps, grain boundaries, dirt, later reactions, the precursor's decomposition in the gas and the growth of nuclei are left out, so a ratio of first steps' rates isn't a film's selectivity. This method's transition states missed our check against measurements: r²SCAN+rVV10 put 18 of 19, mostly of small molecules on silicon and metals, lower against the gas than experiments do, and was off by 0.38 eV on average (76% of their mean size, or 3.7 decades in a rate at 250 °C), and rev-vdW-DF2 by 0.30 eV (59%). A second check judged r²SCAN+rVV10's mean errors by pass marks that we fixed beforehand. Its measurements are mostly of small molecules, and its desorptions mostly of weakly bound ones, near 200 K. The 55 free-energy barriers to desorption from metals were 22% off, mostly too high, which passes, but is no better than guessing one value for all (rev-vdW-DF2 was 30% off, mostly too low, and misses). Without Au and Ag r²SCAN+rVV10's error is 32%, which would miss. The 31 on bare oxides and graphite were 18% off, which passes (rev-vdW-DF2 was 29% off, and misses). The 20 prefactors of desorption were 1.5 decades off, mostly too high, which only just passes, but is no better than guessing one value for all. The 16 free-energy barriers to a first reaction on metals were 26% off, mostly too low, which misses (rev-vdW-DF2 was 26% off, mostly too low, and misses). The 14 free-energy barriers to a layer's decomposition on metals were 51% off, mostly too high, which misses, and is no better than guessing one value for all (rev-vdW-DF2 was 50% off, and misses). The worst was four times too high, in a perfect layer that left its fragments no free site, and 3 more layers gave no value. The 10 chances that a precursor reacts at a collision were 4.2 decades off, too high in 8, which misses, and is no better than guessing one value for all (rev-vdW-DF2 was 4.0 decades off, too high in 8, and misses). About half of those references are our estimates from the dose that saturates a face, whereas the calculation is for its best site. The 12 chances that H₂ or CH₄ reacts at a collision with a metal were 1.6 decades off, too high in 12, which passes (rev-vdW-DF2 was 1.0 decades off, too high in 10, and passes). The 43 full layers' densities were 27% off, which misses. On metals the outcome was right for 42 of 43 molecules that react on heating, and 18 of 27 that leave whole, which misses. Another 5 of its slowest cases hadn't ended. No rate was checked for a precursor of Mo, Ru or Hf, on a native oxide, or for any precursor on a layer. The Si₃N₄ slab isn't in its lowest form. The values here count from the slab as it was prepared, unless they say otherwise.", "definitions": "Energies are electronic ones, in eV, with no zero-point term. A binding energy, a top and a reaction energy count from the surface and the molecule apart, and are negative where they lie lower. A reaction's top is its highest saddle, or what stands in for one, and its products may lie higher still. Its barrier is that top above the whole molecule's bound state, as it's given. No barrier was searched between that state and the gas or a path's start, so the desorption barrier is taken as the binding's size. A reaction's values are those of the site where its path was followed, and its product may lie lower at another. A table of the fastest reaction's rates takes each method's own fastest at each temperature. A star marks what is bound to the surface, and ·H a molecule or ligand that has taken up a hydrogen.", "rates": {"about": "Rates are by transition-state theory, from each named method's energies on r²SCAN+rVV10's structures, with a value for each temperature. The spread is the range of the methods' logarithms. rev-vdW-DF2 and optB88-vdW are close kin, so their agreement shows little. Gases are ideal, with their translation, rigid rotation, symmetry number and spin. Calculated vibrations are r²SCAN+rVV10's harmonic ones, of the whole molecule and of the surface's light atoms that it engages. A small imaginary one counts as real, and any under 50 cm⁻¹ is raised to that. Estimated vibrations come from a rule of ours, which turns a gas's rigid motions into soft vibrations and is fitted to calculated ones, so their prefactors are only typical ones. On 919 calculated states, most of them outside that fit, it misses the free energy's thermal part by 12% on average (about 13-fold in a rate at 280 °C), and by far more with bulky ligands, so it's shifted to match a like calculated state where there is one. Where H₂ meets a precursor's fragment, the estimate for a top or an added product is instead the median of the like calculated ones, which misses those by 7% on average. Every site is taken to cover 0.2 nm², to match the calculated one, to ignore its neighbours and to trap each molecule that strikes it while it's empty. Desorption follows from that by detailed balance. “At once” marks a constant over kT/h, about 10¹³ s⁻¹, where this theory fails and no spread is given. A reaction's rate is how fast an unreacted site is converted for good, if that were its only reaction. A product can fall back until its by-product leaves, or until a further step uses it up, which is assumed to take a second. Only the time that a site spends unreacted is counted, so a rate can exceed that step's. The rate includes the wait for a molecule, so it can't exceed the collisions, and methods that all reach that limit may still differ on the barrier. Tunnelling, other conformers and a weakly bound molecule's free gliding are left out, so the spread isn't the whole error. These are single steps on an ideal face, and not rates of growth.", "celsius": [150, 250, 350], "pressures_Pa": {"precursor": 10, "co-reactant": 100}}, "surfaces": {"oxidised W": {"is": "amorphous WO₃ with 4.1 OH per nm² (a model of tungsten's native oxide)", "note": "This is one patch of 1.5 nm² of one glass, whose sites differ from each other and from other patches'. All of its W is W(VI), where a real native oxide has lower oxides and the metal beneath it, which can take or give electrons.", "slab's_band_edges_from_the_vacuum_eV": {"r²SCAN+rVV10": {"highest_filled": -8.19, "lowest_empty": -5.36}, "HSE06-D3(BJ)": {"highest_filled": -8.97, "lowest_empty": -5.14}}}, "Si₃N₄": {"is": "amorphous Si₃N₄ with 4.3 NH₂ and 4.3 NH per nm²", "note": "This is one patch of 1.2 nm² of one glass, whose sites differ from each other and from other patches'. Its top has tetrahedra that share an edge, which may be unusually reactive.", "slab's_band_edges_from_the_vacuum_eV": {"r²SCAN+rVV10": {"highest_filled": -4.53, "lowest_empty": -0.76}, "HSE06-D3(BJ)": {"highest_filled": -5.15, "lowest_empty": -0.75}}}}, "precursor_on_the_clean_surfaces": {"oxidised W": {"cell": "1.46 nm², 105 atoms before the gas, 1×1 k-points and 540 eV", "doubts": ["Some of these results are doubtful; see the notes after them."], "whole_molecule": {"held_by": "2 hydrogen bonds between its O and the face's H", "shortest_distances_Å": {"its O to the face's H": 1.54}, "bader_charge_of_the_bound_molecule_e": 0.11, "binding_energy_eV": {"r²SCAN+rVV10": -1.48, "rev-vdW-DF2": -1.32, "optB88-vdW": -1.76, "HSE06-D3(BJ)": -1.46, "spread": "0.44 eV (30%)"}, "vibrations": "calculated", "desorption": {"log10_prefactor_per_second_at_250_C": 19.9, "log10_rate_constant_per_second": {"r²SCAN+rVV10": [3.2, 6.4, 8.6], "rev-vdW-DF2": [5.2, 8.0, 9.9], "optB88-vdW": [0.0, 3.8, 6.4], "HSE06-D3(BJ)": [3.6, 6.7, 8.8], "spread": [5.2, 4.2, 3.5]}}}, "fastest_reaction_by_r²SCAN+rVV10_at_250_C": {"equation": "O–H* + Ru(acac)₃ → O–Ru(acac)₂* + Hacac", "doubts": ["Some of these results are doubtful; see the notes after them."], "sort": "exchange of its acac with the face's O–H", "lengths_at_its_top_Å": {"O–H, parting": 2.23, "H–O, forming": 1.0, "Ru–O, forming": 2.69}, "barrier_eV": {"r²SCAN+rVV10": 0.69, "rev-vdW-DF2": 0.84, "optB88-vdW": 0.77, "HSE06-D3(BJ)": 0.49, "spread": "0.35 eV (51%)"}, "top_eV": {"r²SCAN+rVV10": -0.79, "rev-vdW-DF2": -0.48, "optB88-vdW": -0.99, "HSE06-D3(BJ)": -0.97, "spread": "0.51 eV (65%)"}, "reaction_energy_with_the_by_product_in_the_gas_eV": {"r²SCAN+rVV10": -1.28, "rev-vdW-DF2": -1.18, "optB88-vdW": -1.45, "HSE06-D3(BJ)": -1.18, "spread": "0.27 eV (21%)"}, "vibrations": "calculated", "log10_prefactor_per_second_at_250_C": 12.2, "notes_on_the_results": {"doubts": ["Its saddle is DFT's version of a proposed path's top, and wasn't joined to the reactants and the product, so a higher one may lie on the way."]}}, "log10_rate_of_the_fastest_reaction_per_site_per_second": {"r²SCAN+rVV10": [3.1, 2.6, 1.5], "rev-vdW-DF2": [0.3, -0.5, -1.0], "optB88-vdW": [2.3, 3.7, 3.1], "HSE06-D3(BJ)": [4.1, 3.9, 2.9], "spread": [3.8, 4.4, 4.1]}, "notes_on_the_results": {"doubts": ["D3's coefficients for W switch near these structures, by a step of about 0.13 eV for each such atom, so HSE06-D3(BJ)'s values are less sure."]}}, "Si₃N₄": {"cell": "2.33 nm², 210 atoms before the gas, 1×1 k-points and 540 eV", "doubts": ["Some of these results are doubtful; see the notes after them."], "whole_molecule": {"held_by": "1 hydrogen bond between its O and the face's H", "shortest_distances_Å": {"its O to the face's H": 2.14}, "bader_charge_of_the_bound_molecule_e": -0.03, "binding_energy_eV": {"r²SCAN+rVV10": -1.18, "rev-vdW-DF2": -0.99, "optB88-vdW": -1.36, "HSE06-D3(BJ)": -1.31, "spread": "0.37 eV (31%)"}, "vibrations": "calculated", "desorption": {"log10_prefactor_per_second_at_250_C": 20.3, "log10_rate_constant_per_second": {"r²SCAN+rVV10": [7.5, 10.0, 11.6], "rev-vdW-DF2": [9.8, 11.8, "at once"], "optB88-vdW": [5.4, 8.3, 10.2], "HSE06-D3(BJ)": [5.9, 8.7, 10.5], "spread": [4.4, 3.5, null]}}}, "fastest_reaction_by_r²SCAN+rVV10_at_250_C": {"equation": "N–H* + Ru(acac)₃ → N–Ru(acac)₂* + Hacac", "sort": "exchange of its acac with the face's N–H", "lengths_at_its_top_Å": {"N–H, parting": 1.03, "H–O, forming": 1.74, "Ru–N, forming": 2.65}, "barrier_eV": {"r²SCAN+rVV10": 1.64, "rev-vdW-DF2": 1.6, "optB88-vdW": 1.5, "HSE06-D3(BJ)": 1.66, "spread": "0.16 eV (10%)"}, "top_eV": {"r²SCAN+rVV10": 0.45, "rev-vdW-DF2": 0.61, "optB88-vdW": 0.15, "HSE06-D3(BJ)": 0.35, "spread": "0.46 eV (102%)"}, "reaction_energy_with_the_by_product_in_the_gas_eV": {"r²SCAN+rVV10": 0.85, "rev-vdW-DF2": 0.79, "optB88-vdW": 0.59, "HSE06-D3(BJ)": 0.57, "spread": "0.28 eV (33%)"}, "the_same_with_the_product_settled_to_a_lower_form_which_the_rates_do_not_use_eV": {"r²SCAN+rVV10": 0.0, "rev-vdW-DF2": -0.03, "optB88-vdW": -0.18, "HSE06-D3(BJ)": -0.25, "spread": "0.25 eV"}, "desorption_barrier_of_the_by_product_eV": {"r²SCAN+rVV10": 1.43, "rev-vdW-DF2": 1.29, "optB88-vdW": 1.54, "HSE06-D3(BJ)": 1.27, "spread": "0.27 eV (19%)"}, "vibrations": "calculated", "log10_prefactor_per_second_at_250_C": 12.7}, "log10_rate_of_the_fastest_reaction_per_site_per_second": {"r²SCAN+rVV10": [-10.1, -8.9], "rev-vdW-DF2": [-11.9, -10.3, -9.3], "optB88-vdW": [-6.4, -5.9, -5.6], "HSE06-D3(BJ)": [-8.8, -7.8, -7.2]}, "notes_on_the_results": {"doubts": ["D3's coefficients for Ru switch near these structures, by a step of about 0.13 eV for each such atom, so HSE06-D3(BJ)'s values are less sure."]}}}, "co_reactant_on_the_clean_surface": {"oxidised W": {"cell": "1.46 nm², 105 atoms before the gas, 1×1 k-points and 540 eV", "doubts": ["Some of these results are doubtful; see the notes after them."], "whole_molecule": {"held_by": "no bond or hydrogen bond, going by distances", "shortest_distances_Å": {"its H to the face's H": 2.03}, "bader_charge_of_the_bound_molecule_e": 0.01, "binding_energy_eV": {"r²SCAN+rVV10": -0.1, "rev-vdW-DF2": -0.09, "optB88-vdW": -0.11, "HSE06-D3(BJ)": -0.12, "ωB97M-V": -0.1, "spread": "0.03 eV (30%)"}, "vibrations": "calculated", "desorption": {"log10_rate_constant_per_second": {"r²SCAN+rVV10": ["at once", "at once", "at once"], "rev-vdW-DF2": ["at once", "at once", "at once"], "optB88-vdW": ["at once", "at once", "at once"], "HSE06-D3(BJ)": [12.9, 13.0, 13.0], "ωB97M-V": ["at once", "at once", "at once"]}}}, "fastest_reaction_by_r²SCAN+rVV10_at_250_C": {"equation": "OH* + H₂ → H* + H₂O", "doubts": ["Some of these results are doubtful; see the notes after them."], "sort": "condensation of its H–H with the face's O–H group", "lengths_at_its_top_Å": {"H–H, parting": 0.91, "H–O, forming": 1.34, "W–H, forming": 1.92}, "barrier_eV": {"rev-vdW-DF2": 1.65, "optB88-vdW": 1.72, "HSE06-D3(BJ)": 1.66, "ωB97M-V": 1.85}, "top_eV": {"rev-vdW-DF2": 1.56, "optB88-vdW": 1.61, "HSE06-D3(BJ)": 1.53, "ωB97M-V": 1.75}, "reaction_energy_with_the_by_product_in_the_gas_eV": {"r²SCAN+rVV10": 1.24, "rev-vdW-DF2": 1.17, "optB88-vdW": 1.23, "HSE06-D3(BJ)": 0.98, "ωB97M-V": 1.02, "spread": "0.26 eV (21%)"}, "vibrations": "calculated and estimated", "notes_on_the_results": {"doubts": ["A constrained structure stands in for its transition state, so its rate is rough."]}}, "other_reactions": [{"equation": "H₂ → H* + H*", "r²SCAN+rVV10": {"top_eV": 1.65, "reaction_energy_eV": 0.95}, "notes_on_the_results": {"doubts": ["At 250 °C its product mostly falls back."]}}], "notes_on_the_results": {"doubts": ["D3's coefficients for W switch near these structures, by a step of about 0.12 eV for each such atom, so HSE06-D3(BJ)'s values are less sure."]}}}, "co_reactant_on_what_the_precursor_leaves_at_250_C": {"oxidised W": {"the_fragment": "It's the product of O–H* + Ru(acac)₃ → O–Ru(acac)₂* + Hacac. The fragment is taken as given. By r²SCAN+rVV10 at 250 °C and 10 Pa it forms at 10^2.6 s⁻¹ for each site. That first reaction has doubts of its own. An atom that is called the face's may be the fragment's.", "cell": "1.46 nm², 133 atoms before the gas, 1×1 k-points and 540 eV", "doubts": ["Some of these results are doubtful; see the notes after them."], "whole_molecule": {"held_by": "no bond or hydrogen bond, going by distances", "shortest_distances_Å": {"its H to the face's O": 2.55}, "bader_charge_of_the_bound_molecule_e": 0.0, "binding_energy_eV": {"r²SCAN+rVV10": -0.1, "rev-vdW-DF2": -0.08, "optB88-vdW": -0.12, "HSE06-D3(BJ)": -0.1, "spread": "0.04 eV (40%)"}, "vibrations": "calculated", "desorption": {"log10_rate_constant_per_second": {"r²SCAN+rVV10": ["at once", "at once", "at once"], "rev-vdW-DF2": ["at once", "at once", "at once"], "optB88-vdW": [12.9, 13.0, 13.0], "HSE06-D3(BJ)": ["at once", "at once", "at once"]}}}, "fastest_reaction_by_r²SCAN+rVV10_at_250_C": {"equation": "Ru(acac)₂* + H₂ → RuH(acac)* + Hacac", "doubts": ["Its top is the highest structure on the lowest way through all that DFT's search calculated, and may be no true saddle.", "Some of these results are doubtful; see the notes after them."], "sort": "transfer of its hydrogen to the fragment's acac", "lengths_at_its_top_Å": {"H–H, parting": 0.78, "H–O, forming": 1.84, "Ru–H, forming": 1.97}, "barrier_eV": {"r²SCAN+rVV10": 1.44, "rev-vdW-DF2": 1.49, "optB88-vdW": 1.46, "HSE06-D3(BJ)": 1.33, "spread": "0.16 eV (11%)"}, "top_eV": {"r²SCAN+rVV10": 1.34, "rev-vdW-DF2": 1.41, "optB88-vdW": 1.34, "HSE06-D3(BJ)": 1.23, "spread": "0.18 eV (13%)"}, "reaction_energy_with_the_by_product_in_the_gas_eV": {"r²SCAN+rVV10": 1.37, "rev-vdW-DF2": 1.29, "optB88-vdW": 1.55, "HSE06-D3(BJ)": 1.27, "spread": "0.28 eV (20%)"}, "vibrations": "calculated and estimated", "log10_prefactor_per_second_at_250_C": 10.8, "notes_on_the_results": {"doubts": ["An approximate top stands in for its transition state, so its rate is rough.", "Its top has no imaginary vibration among the atoms that were moved, so it's very flat, or needs more of the face to move."]}}, "log10_rate_of_the_fastest_reaction_per_site_per_second": {"r²SCAN+rVV10": [-12.9, -9.8, -7.7], "rev-vdW-DF2": [-13.7, -10.4, -8.2], "optB88-vdW": [-13.0, -9.8, -7.7], "HSE06-D3(BJ)": [-11.7, -8.8, -6.8], "spread": [2.0, 1.6, 1.4]}, "notes_on_the_results": {"doubts": ["D3's coefficients for W switch near these structures, by a step of about 0.13 eV for each such atom, so HSE06-D3(BJ)'s values are less sure."]}}, "Si₃N₄": {"the_fragment": "It's the product of N–H* + Ru(acac)₃ → N–Ru(acac)₂* + Hacac. The fragment is taken as given. By r²SCAN+rVV10 at 250 °C and 10 Pa it forms at 10^-8.9 s⁻¹ for each site. An atom that is called the face's may be the fragment's.", "cell": "2.33 nm², 238 atoms before the gas, 1×1 k-points and 540 eV", "doubts": ["Some of these results are doubtful; see the notes after them."], "whole_molecule": {"held_by": "no bond or hydrogen bond, going by distances", "shortest_distances_Å": {"its H to the face's C": 2.79}, "bader_charge_of_the_bound_molecule_e": 0.0, "binding_energy_eV": {"r²SCAN+rVV10": -0.1, "rev-vdW-DF2": -0.08, "optB88-vdW": -0.11, "HSE06-D3(BJ)": -0.1, "spread": "0.03 eV (30%)"}, "vibrations": "calculated", "desorption": {"log10_prefactor_per_second_at_250_C": 12.8, "log10_rate_constant_per_second": {"r²SCAN+rVV10": [12.7, 12.8, 12.8], "rev-vdW-DF2": [12.9, 12.9, 12.8], "optB88-vdW": [12.5, 12.6, 12.6], "HSE06-D3(BJ)": [12.6, 12.7, 12.7], "spread": [0.4, 0.3, 0.2]}}}, "fastest_reaction_by_r²SCAN+rVV10_at_250_C": {"equation": "Ru(acac)₂* + H₂ → RuH(acac)* + Hacac", "doubts": ["Its top is the highest structure on the lowest way through all that DFT's search calculated, and may be no true saddle.", "Some of these results are doubtful; see the notes after them."], "sort": "transfer of its hydrogen to the fragment's acac", "lengths_at_its_top_Å": {"H–H, parting": 1.02, "H–O, forming": 1.21, "Ru–H, forming": 1.73}, "barrier_eV": {"r²SCAN+rVV10": 1.21, "rev-vdW-DF2": 1.22, "optB88-vdW": 1.26, "HSE06-D3(BJ)": 1.19, "spread": "0.07 eV (6%)"}, "top_eV": {"r²SCAN+rVV10": 1.11, "rev-vdW-DF2": 1.13, "optB88-vdW": 1.15, "HSE06-D3(BJ)": 1.08, "spread": "0.07 eV (6%)"}, "reaction_energy_with_the_by_product_in_the_gas_eV": {"r²SCAN+rVV10": 1.41, "rev-vdW-DF2": 1.31, "HSE06-D3(BJ)": 1.04}, "vibrations": "calculated", "log10_prefactor_per_second_at_250_C": 10.1, "notes_on_the_results": {"doubts": ["An approximate top stands in for its transition state, so its rate is rough."]}}, "log10_rate_of_the_fastest_reaction_per_site_per_second": {"r²SCAN+rVV10": [-10.3, -7.7, -6.0], "rev-vdW-DF2": [-7.9, -6.1], "optB88-vdW": [-10.9, -6.3], "HSE06-D3(BJ)": [-10.0, -7.4, -5.7]}, "notes_on_the_results": {"doubts": ["D3's coefficients for Ru switch near these structures, by a step of about 0.12 eV for each such atom, so HSE06-D3(BJ)'s values are less sure."]}}}, "comparison": {"about": "These are calculated steps on ideal slabs, and no forecast of whether or where a film grows, even where the methods agree. A rule that we built on such steps called 22 of 50 published cases of selective deposition rightly (44%), where always saying “no selectivity” gets 25. What follows comes from the same states as the rates above. The precursor's uptake is how often an empty site gains it for at least a second. Where the bound molecule stays that long, every collision is assumed to count, less any that a calculated saddle before that state turns back. Otherwise it's the collisions times the chance of its likeliest reaction that leaves its central atom there. It has a range where a product can fall back or carry that atom off, or where the whole molecule, if it ignored its neighbours, would fill most sites but leaves within a second, as the further step that uses that state up takes a second or no time. Where r²SCAN+rVV10 has a by-product leave within that second, its calculated exit is the further step, and gives no range.", "log10_of_the_precursor's_uptake_on_oxidised W_over_that_on_Si₃N₄": {"r²SCAN+rVV10": [13.9, 11.4, 9.6], "rev-vdW-DF2": [12.2, 9.9, 8.3], "optB88-vdW": [10.5, 9.8, 8.7], "HSE06-D3(BJ)": [12.9, 11.7, 10.1], "spread": [3.4, 1.9, 1.8]}, "at_250_C": "By r²SCAN+rVV10, on oxidised W the precursor is taken up by reacting (O–H* + Ru(acac)₃ → O–Ru(acac)₂* + Hacac), at about 10^3 s⁻¹. On oxidised W part of that reaction's way has no calculated top, so the rate may be too high. On Si₃N₄ the precursor is taken up by reacting (N–H* + Ru(acac)₃ → N–Ru(acac)₂* + Hacac), at about 10^-9 s⁻¹. Its calculated uptake is at least tenfold faster on oxidised W by all 4 methods."}}